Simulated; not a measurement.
{"material": "amorphous SiO₂/largely crystalline HfO₂ with an oxide layer of 75% Lu and 25% V", "family": "dipole layers between amorphous silica and largely crystalline hafnia", "design": {"dopant": "Lu", "codopant": "V", "share": 25}, "added_cations_1e14_per_cm2": {"Lu": 5.44, "V": 1.81}, "method": "Learned potentials made this structure. NEP89 quenched the two films, and PET-MAD relaxed them, and then, with every mass set to 25 u, melted the middle of the stack at 5000 K, held it at 3200 K for 4.5 ps, cooled it to 1400 K in 9 ps and then to 100 K, and relaxed it. r²SCAN at 500 eV (PAW, Γ point, dipole correction) then relaxed it for up to 12 steps, towards 0.12 eV/Å. Atoms tagged 0 stayed where the potentials put them, and those tagged 2 moved as one body. The undoped stacks' and crystalline oxides' values were calculated beforehand in the DFT code, with the same PAW files. A threshold shift is the vacuum step of a blank, which is the same stack with a layer of HfO₂, less this stack's.", "check_against_measurements": "This method missed its check: for six elements, differences between mean shifts were 0.32 V off, where 0.25 was allowed and predicting no change gives 0.44. That supports a large change's direction, and not its size. The other quantities are unchecked. No measured shift was compared for Lu. No measured shift was compared for V.", "limits": "There is no silicon channel, gate metal or fixed charge, and the layer was put at the interface by hand. The potentials have no explicit long-range electrostatics. PET-MAD's energies favour large dipoles more than r²SCAN's do, so it probably exaggerates differences between layers. The slab's free faces can set its gap. The melt's height is fixed by an assumed volume for each oxide, which the added thickness mostly repeats.", "note": "This is one small glass. Its step scatters from glass to glass by 0.6 to 1.2 V, depending on the layer, so only the mean of many is a prediction. A state's shares are as the DFT code divides it among the atoms, and another division would give other shares.", "zero_of_the_shifts": "The blank only adds HfO₂ to HfO₂, which should shift nothing, yet its vacuum step lies 0.26 ± 0.05 V from that of the stack with no layer, for an unknown cause. So the zero of these shifts is unsure by about that much, and those from the blank were mostly more negative than the measured ones. This layer's mean shift is negative from the blank and positive from the stack with no layer, so the calculation doesn't show which way it moves a threshold.", "threshold_shift_of_all_cells_V": {"mean": -0.107, "standard_error": 0.081, "cells": 127, "mean_from_the_stack_with_no_layer": 0.166}, "r2SCAN": {"vacuum_step_hafnia_less_silica_eV": -0.174, "slab_gap_eV": 2.214, "highest_filled_state_shares": {"O": 0.95, "Si": 0.0, "Hf": 0.05, "Lu": 0.0, "V": 0.0}, "lowest_empty_state_shares": {"O": 0.26, "Si": 0.0, "Hf": 0.02, "Lu": 0.02, "V": 0.7}, "threshold_shift_V": -1.648, "largest_force_left_eV_per_angstrom": 0.089, "dopants": {"Lu": {"effective_coordination_number": 5.35, "oxygen_bond_angstrom": 2.224, "share_of_its_oxygens_on_Si": 0.52, "share_of_its_oxygens_on_Hf": 0.63}, "V": {"effective_coordination_number": 3.78, "oxygen_bond_angstrom": 1.716, "share_of_its_oxygens_on_Si": 0.38, "share_of_its_oxygens_on_Hf": 0.25}}, "Si_O_Si_bridges": 37, "oxygens_on_one_Si": 22, "O_O_bonds": 0}, "structure_from_the_learned_potentials": {"cell_angstrom": [10.5, 10.5, 29.0], "elements": "O O Si O O O O O O Si Si Si Si O O Si O Si O O O Si Si O O Si O O Si O O O O Si O Si Si O O Si O O O O O O O O Si O O O Si O O O O Si Si Si Si O Si Si O O O O O Si O O Hf O O Hf O Hf Hf O O O Hf Hf O O Hf O Hf O Hf O O O Hf O Hf O O O O O Hf O O O O O O O O O O O O O O O O Hf O O Hf Hf O O O Hf O O Hf Hf O O O Hf O O Hf Hf O Hf Hf Hf Lu V O O O Lu O O O Lu O O O O O O O O Lu Lu V Lu", "tags": "1100100101001000111011101110101010011110011010010110010101100001001110102121212121212111222222121111122122221112111121111112112222112222122121221111111111111111111111", "positions_angstrom": [[8.996, 6.343, 18.278], [4.35, 8.598, 9.733], [0.344, 5.976, 6.06], [9.718, 9.804, 5.249], [5.215, 4.44, 10.43], [4.152, 6.838, 7.747], [7.251, 0.693, 5.133], [8.116, 6.294, 13.034], [0.529, 8.757, 7.368], [9.611, 8.453, 11.251], [0.458, 9.596, 8.74], [3.5, 6.407, 6.32], [4.709, 6.86, 13.933], [6.832, 5.11, 6.61], [0.654, 3.058, 7.792], [5.507, 4.121, 6.479], [7.057, 0.001, 9.584], [3.086, 9.198, 10.598], [7.452, 5.119, 8.971], [6.113, 8.684, 7.753], [0.07, 2.043, 12.91], [6.244, 4.037, 9.232], [9.496, 5.784, 12.313], [4.323, 5.068, 5.863], [9.735, 6.808, 11.063], [7.149, 1.258, 10.633], [6.374, 0.84, 14.428], [5.189, 3.599, 7.987], [1.088, 2.07, 8.967], [5.562, 2.706, 5.607], [9.426, 4.212, 11.857], [8.28, 10.356, 7.336], [0.212, 8.98, 12.293], [6.818, 10.139, 8.02], [4.544, 0.043, 5.217], [10.342, 6.899, 18.999], [5.708, 1.55, 15.708], [8.139, 8.69, 11.995], [1.796, 9.222, 9.614], [5.759, 1.071, 5.77], [3.595, 9.379, 7.367], [7.79, 8.387, 14.736], [0.33, 2.505, 10.34], [9.48, 6.137, 6.99], [4.072, 5.744, 12.875], [8.721, 3.647, 7.341], [3.735, 7.748, 5.358], [5.914, 1.111, 11.62], [0.486, 8.895, 5.733], [2.648, 2.163, 9.114], [0.233, 6.04, 13.352], [1.92, 6.02, 6.538], [4.563, 8.34, 8.171], [9.359, 5.843, 15.626], [1.916, 9.595, 5.289], [6.704, 2.541, 9.665], [0.292, 7.362, 5.164], [7.488, 7.809, 13.224], [9.831, 2.643, 11.587], [8.717, 0.44, 5.865], [3.476, 9.358, 5.739], [0.119, 4.393, 5.582], [10.071, 3.192, 6.576], [0.346, 6.166, 14.996], [9.642, 1.796, 5.863], [0.574, 0.648, 8.364], [3.539, 7.764, 14.604], [3.512, 0.187, 11.111], [8.562, 1.662, 11.281], [8.234, 5.179, 7.477], [9.738, 9.149, 9.763], [5.866, 0.78, 7.366], [6.649, 5.916, 22.34], [6.859, 0.387, 19.747], [4.9, 7.03, 22.049], [1.792, 8.688, 13.475], [6.648, 4.543, 23.812], [4.746, 3.124, 20.124], [1.402, 3.253, 23.44], [8.731, 0.933, 17.898], [3.151, 4.544, 23.811], [4.778, 4.543, 18.767], [8.4, 8.503, 23.436], [2.752, 1.734, 16.866], [1.403, 9.758, 21.853], [6.788, 3.176, 19.939], [7.081, 2.071, 18.255], [9.661, 3.199, 20.14], [3.149, 5.916, 22.338], [3.15, 9.793, 23.812], [10.15, 0.67, 22.336], [10.15, 4.546, 23.813], [3.15, 2.103, 23.867], [6.65, 7.353, 23.865], [1.477, 9.864, 19.744], [1.402, 4.507, 21.856], [2.535, 4.992, 18.515], [3.324, 3.674, 16.984], [2.785, 8.77, 18.816], [10.107, 10.368, 14.826], [5.853, 7.721, 13.127], [8.398, 4.508, 21.857], [8.4, 3.252, 23.44], [10.171, 5.886, 20.26], [10.15, 2.104, 23.864], [3.149, 7.352, 23.863], [4.9, 1.781, 22.05], [10.15, 7.356, 23.864], [6.335, 6.048, 17.586], [1.192, 6.618, 18.135], [10.317, 8.515, 19.374], [8.398, 9.757, 21.852], [8.304, 3.705, 17.867], [2.742, 3.337, 19.898], [3.556, 10.324, 17.051], [1.488, 1.015, 18.393], [8.4, 7.032, 22.049], [3.314, 6.08, 20.134], [6.751, 5.928, 20.259], [8.58, 9.986, 19.244], [3.18, 0.427, 20.278], [10.248, 0.543, 20.205], [0.869, 2.484, 19.785], [6.65, 0.667, 22.34], [1.16, 2.082, 15.696], [0.974, 7.684, 15.248], [10.149, 9.796, 23.806], [1.401, 8.503, 23.436], [4.9, 9.754, 21.855], [1.402, 1.784, 22.049], [8.392, 4.672, 19.672], [5.078, 4.801, 16.648], [4.901, 4.505, 21.854], [6.651, 2.103, 23.866], [6.651, 9.794, 23.811], [4.9, 8.5, 23.438], [1.205, 5.002, 15.655], [8.4, 1.784, 22.048], [3.15, 0.667, 22.34], [5.152, 6.614, 19.278], [1.4, 7.033, 22.048], [4.533, 10.186, 18.818], [10.149, 5.918, 22.34], [4.901, 3.252, 23.438], [8.086, 10.308, 15.809], [10.452, 1.474, 14.581], [0.883, 3.757, 18.201], [5.446, 5.96, 15.067], [2.52, 10.393, 13.873], [2.637, 8.012, 16.759], [5.517, 8.494, 18.86], [3.842, 2.811, 12.168], [6.075, 3.961, 13.047], [7.87, 7.048, 16.581], [6.266, 0.562, 16.914], [4.149, 1.729, 15.283], [6.162, 3.004, 16.383], [9.103, 2.212, 15.252], [8.229, 8.943, 17.51], [2.887, 8.258, 11.885], [3.733, 6.332, 17.385], [4.838, 1.777, 18.628], [10.062, 3.875, 16.538], [4.333, 0.829, 13.196], [4.795, 4.294, 12.196], [4.299, 1.922, 10.198]]}, "structure_after_r2SCAN": {"cell_angstrom": [10.5, 10.5, 29.0], "elements": "O O Si O O O O O O Si Si Si Si O O Si O Si O O O Si Si O O Si O O Si O O O O Si O Si Si O O Si O O O O O O O O Si O O O Si O O O O Si Si Si Si O Si Si O O O O O Si O O Hf O O Hf O Hf Hf O O O Hf Hf O O Hf O Hf O Hf O O O Hf O Hf O O O O O Hf O O O O O O O O O O O O O O O O Hf O O Hf Hf O O O Hf O O Hf Hf O O O Hf O O Hf Hf O Hf Hf Hf Lu V O O O Lu O O O Lu O O O O O O O O Lu Lu V Lu", "tags": "1100100101001000111011101110101010011110011010010110010101100001001110102121212121212111222222121111122122221112111121111112112222112222122121221111111111111111111111", "positions_angstrom": [[9.169, 6.17, 18.021], [4.341, 8.552, 9.731], [0.344, 5.976, 6.06], [9.718, 9.804, 5.249], [5.297, 4.297, 10.457], [4.152, 6.838, 7.747], [7.251, 0.693, 5.133], [8.095, 6.165, 12.823], [0.529, 8.757, 7.368], [9.592, 8.326, 11.099], [0.458, 9.596, 8.74], [3.5, 6.407, 6.32], [4.732, 6.857, 13.778], [6.832, 5.11, 6.61], [0.654, 3.058, 7.792], [5.507, 4.121, 6.479], [7.054, -0.012, 9.578], [3.09, 9.207, 10.564], [7.461, 5.159, 8.961], [6.113, 8.684, 7.753], [0.259, 1.927, 12.802], [6.309, 4.02, 9.213], [9.503, 5.682, 12.135], [4.323, 5.068, 5.863], [9.712, 6.69, 10.86], [7.225, 1.289, 10.561], [6.611, 0.672, 14.106], [5.189, 3.599, 7.987], [1.14, 2.053, 8.921], [5.562, 2.706, 5.607], [9.446, 4.09, 11.776], [8.28, 10.356, 7.336], [0.197, 8.827, 12.138], [6.818, 10.139, 8.02], [4.544, 0.043, 5.217], [10.541, 6.681, 18.714], [5.98, 1.354, 15.402], [8.12, 8.574, 11.799], [1.785, 9.216, 9.609], [5.759, 1.071, 5.77], [3.595, 9.379, 7.367], [7.916, 8.239, 14.509], [0.446, 2.495, 10.306], [9.48, 6.137, 6.99], [4.056, 5.712, 12.76], [8.721, 3.647, 7.341], [3.735, 7.748, 5.358], [5.949, 1.259, 11.504], [0.486, 8.895, 5.733], [2.709, 2.099, 8.958], [0.262, 5.986, 13.121], [1.92, 6.02, 6.538], [4.563, 8.34, 8.171], [9.502, 5.605, 15.404], [1.916, 9.595, 5.289], [6.916, 2.555, 9.527], [0.292, 7.362, 5.164], [7.499, 7.69, 13.028], [9.934, 2.544, 11.546], [8.717, 0.44, 5.865], [3.476, 9.358, 5.739], [0.119, 4.393, 5.582], [10.071, 3.192, 6.576], [0.467, 5.966, 14.756], [9.642, 1.796, 5.863], [0.574, 0.648, 8.364], [3.609, 7.812, 14.456], [3.578, 0.204, 10.973], [8.663, 1.564, 11.227], [8.234, 5.179, 7.477], [9.704, 9.105, 9.663], [5.866, 0.78, 7.366], [6.848, 5.671, 22.034], [6.979, 0.14, 19.443], [5.099, 6.785, 21.743], [1.688, 8.72, 13.436], [6.846, 4.298, 23.506], [4.945, 2.888, 19.824], [1.6, 3.008, 23.134], [8.957, 0.743, 17.694], [3.35, 4.299, 23.505], [4.964, 4.303, 18.478], [8.599, 8.258, 23.13], [3.124, 1.501, 16.783], [1.601, 9.513, 21.547], [6.975, 2.936, 19.614], [7.316, 1.881, 17.929], [9.838, 2.963, 19.838], [3.348, 5.671, 22.032], [3.348, 9.548, 23.506], [10.349, 0.425, 22.03], [10.349, 4.301, 23.507], [3.349, 1.858, 23.561], [6.849, 7.108, 23.559], [1.694, 9.631, 19.462], [1.6, 4.262, 21.55], [2.729, 4.744, 18.24], [3.537, 3.504, 16.679], [3.057, 8.494, 18.663], [10.506, 9.973, 14.622], [5.868, 7.683, 12.93], [8.597, 4.263, 21.551], [8.599, 3.007, 23.134], [10.388, 5.649, 19.96], [10.349, 1.86, 23.558], [3.348, 7.107, 23.556], [5.099, 1.536, 21.744], [10.349, 7.111, 23.558], [6.554, 5.76, 17.329], [1.39, 6.394, 17.854], [10.531, 8.292, 19.091], [8.597, 9.512, 21.546], [8.536, 3.489, 17.552], [2.94, 3.073, 19.582], [3.809, 10.036, 16.872], [1.69, 0.768, 18.125], [8.598, 6.787, 21.742], [3.506, 5.815, 19.856], [6.946, 5.681, 19.965], [8.768, 9.764, 18.982], [3.389, 0.216, 19.992], [10.45, 0.304, 19.92], [1.041, 2.252, 19.504], [6.848, 0.422, 22.033], [1.498, 1.85, 15.532], [1.088, 7.464, 15.096], [10.348, 9.551, 23.5], [1.6, 8.258, 23.13], [5.098, 9.509, 21.549], [1.6, 1.539, 21.743], [8.589, 4.454, 19.359], [5.27, 4.617, 16.346], [5.1, 4.26, 21.548], [6.85, 1.858, 23.56], [6.849, 9.549, 23.505], [5.099, 8.255, 23.132], [1.355, 4.754, 15.271], [8.598, 1.539, 21.742], [3.348, 0.422, 22.034], [5.338, 6.366, 19.005], [1.598, 6.788, 21.741], [4.808, 9.911, 18.648], [10.348, 5.673, 22.034], [5.1, 3.007, 23.132], [8.405, 10.143, 15.531], [10.934, 1.11, 14.384], [1.069, 3.533, 17.92], [5.521, 5.979, 14.889], [2.362, 10.528, 13.667], [2.82, 7.794, 16.598], [5.805, 8.224, 18.568], [3.774, 2.761, 12.099], [5.938, 3.836, 13.194], [8.033, 6.867, 16.34], [6.565, 0.382, 16.593], [4.383, 1.459, 15.094], [6.381, 2.817, 16.082], [9.492, 1.74, 15.088], [8.49, 8.77, 17.226], [2.888, 8.342, 11.893], [3.942, 6.123, 17.154], [4.941, 1.543, 18.269], [10.304, 3.57, 16.218], [4.38, 0.737, 13.015], [4.758, 4.201, 12.211], [4.348, 1.984, 10.071]]}, "run_times": ["melt and quench of 2 cells with the learned potential PET-MAD, 64 runs (166 atoms): 2,154 to 5,784 s each on 4 vCPUs (AMD EPYC, Intel Xeon).", "r²SCAN relaxation, 128 runs (166 atoms): 105 to 1,331 s each on 16 vCPUs (AMD EPYC, Intel Xeon).", "HSE06 single point, 4 runs (166 atoms): 448 to 877 s each on 16 vCPUs (AMD EPYC, Intel Xeon)."]}